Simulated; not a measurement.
{"defect": "Ge in place of Si", "place": "3.4 Å into the Si from interface 1, the (001) interface of Si₀.₇₅Ge₀.₂₅ under Si", "stack": "Si₀.₇₅Ge₀.₂₅ on Si(001)", "series": ["Ge on the Si site of Si in a stack of Si₀.₇₅Ge₀.₂₅ on Si(001), by its depth at interface 1, the (001) interface of Si₀.₇₅Ge₀.₂₅ under Si"], "model": "The clean cell has 240 atoms and is 12.2 × 12.2 Å in the plane. It repeats 17 Å of Si₀.₇₅Ge₀.₂₅ and 16 Å of Si, with no vacuum. The cell is a coherent (001) superlattice of 17 Å of Si₀.₇₅Ge₀.₂₅ and 16 Å of Si, with Si's r²SCAN lattice constant in the plane (a = 5.444 Å). The Si₀.₇₅Ge₀.₂₅ is compressed by 0.9%. The alloy is quasi-random, with nearly its mean composition in each plane, and its band edges are those of a small cell that was chosen to match larger random ones'. It was built from the ideal lattices, and r²SCAN relaxed its atoms and, with the alloy ordered, its period.", "method": "Plane-wave PAW DFT in our DFT code, with waves that fade out about a cutoff of 510 eV and end at 561, the one k-point (¼, ¼, ¼) and 0.01 eV of Gaussian smearing. The meta-GGA r²SCAN and the screened hybrid HSE06 each relaxed all the atoms, at a fixed lattice. The learned potential PET-MAD, which knows no charge, relaxed 46 starts near this site and proposed 6 forms. Rough neutral single points, and then the relaxed states' orbitals, suggested which charges could be stable with the Fermi level between about -0.3 and 1.1 eV on HSE06's scale below. No charge past ±4 was tried, nor past ±2 in a cell that differs from the clean one only by an O atom or an added H. r²SCAN relaxed the likeliest forms, and some that were built by rule, with the charge +2, +1 or 0. In each charge that it held, it also relaxed any new form among the lowest two that another learned potential found from those forms and 32 or more distortions. That search had two rounds, whose starts and forms are counted together, repeats included. The second had more and other distortions, and handed up to twice as many forms to r²SCAN. HSE06 relaxed the lowest of them and further starts, with the charge 0. Each charge's lowest state was then solved again, in every functional, with a free spin and a search for lower electronic states. A charge counts only if it stays at the defect. Its periodic images are removed by this study's own solution of Komsa and Pasquarello's model, with a Gaussian charge and a fitted dipole between layers of calculated permittivity, lined up at the far atoms. As a check, HSE06 relaxed each state again in a cell of twice the area, without that search. A layer's band edges are calculated apart, in the same functional on a k-mesh, and lined up by the potential at its inner atoms. They are the bulk material's, and lack a thin layer's confinement, though a monolayer's are those of the lone sheet. A crystal's have r²SCAN's shift from spin–orbit coupling, which nothing else has, and a glass's lie in the tails of its bands. No energy has vibrations or temperature.", "known_errors": "Against 10 measured levels of dangling bonds at Si and SiC under SiO₂, HSE06 was 0.58 eV off on average (28% of the gap). That failed our check, as it did no better between like cases than predicting no change. On Si its +1/0 levels were on average 0.31 eV too low (28%), and its 0/−1 levels 0.13 eV too high (12%). On SiC those of a C adatom over a second-layer C, which may not be the measured centre, were 2.01 eV too high (62%). Against 46 measured levels of main-group defects in bulk crystals, placed in the middle of such stacks' channels, HSE06 gave a value for 43, and was 0.13 eV off on average (7% of the gap). That missed our marks, but beat predicting no change between like cases. Against 24 measured levels of transition metals placed likewise, HSE06 was 0.18 eV off on average (13% of the gap). That passed our check. Against 7 measured valence offsets of heterojunctions, HSE06 was 0.12 eV off on average (23% of their size). That missed our marks, but beat predicting no change between like cases. HSE06's isotropic hyperfine couplings were a median of 22% from 9 measured ones. That missed our marks, but beat predicting no change between like cases. This stack's HSE06 barrier for holes from Si₀.₇₅Ge₀.₂₅ into Si, as a mean over its interfaces, is 0.04 eV (21%) over the median of 4 laboratories' measurements. A 4×4 k-mesh moved r²SCAN's formation energies of seven defects by up to 0.03 eV (about 1%) in a stack on Si that is 12 Å wide, and a Si vacancy's by 0.18 eV (about 5%) in one of 11 Å. The search for forms had one round unless the method says two, and it can miss a lower one, above all in a glass. After one round, a harder search put some charge over 0.1 eV lower in r²SCAN in 18 of 70 random defects, by 0.55 eV on average (19% of those formation energies) and up to 1.3. After two, a third round did so in 8 of 50 others, by 0.47 eV on average (23% of those formation energies) and up to 1.0. A state with fewer than two unpaired electrons had our DFT code's light search for lower electronic states, and its standard one lowered none of 180 such states. In 139 defects, VASP's r²SCAN levels on the same structures differed by 0.02 eV on average (0.8% of the first layer's HSE06 gap).", "notes": ["Other charges were tried only in r²SCAN, which gave none that HSE06 took up. This cell can't show a shallow level."], "conventions": "Edges, levels and orbitals count from each functional's own valence edge of Si₀.₇₅Ge₀.₂₅, where that layer comes nearest to the defect. A formation energy has the Fermi level there, and exchanges atoms with Ge and Si. A solid element has its r²SCAN structure, a dense k-mesh, and no spin unless it's Cr, Mn, Fe, Co or Ni. Atoms keep their numbers in the clean stack. The near atoms' places count from the defect's centre, with z across the layers. Each is at its periodic image nearest that, so a bond may cross the cell's edge. An IAO charge is an atom's charge in our DFT code's intrinsic atomic orbitals.", "the_site_in_the_clean_stack_in_HSE06": {"atoms": [{"atom": "Si145", "bonds_angstrom": ["Si 2.357", "Si 2.357", "Si 2.358", "Si 2.359"], "bond_angles_degrees": [109.2, 109.3, 109.4, 109.5, 109.7, 109.7], "iao_charge": 0.0}]}, "band_edges_eV": {"HSE06": {"Si₀.₇₅Ge₀.₂₅": {"valence": 0.0, "conduction": 0.91}, "Si": {"valence": -0.26, "conduction": 0.86}}, "HISS": {"Si₀.₇₅Ge₀.₂₅": {"valence": 0.0, "conduction": 1.17}, "Si": {"valence": -0.28, "conduction": 1.12}}, "TASK": {"Si₀.₇₅Ge₀.₂₅": {"valence": 0.0, "conduction": 0.83}, "Si": {"valence": -0.25, "conduction": 0.75}}, "r²SCAN": {"Si₀.₇₅Ge₀.₂₅": {"valence": 0.0, "conduction": 0.57}, "Si": {"valence": -0.24, "conduction": 0.52}}, "G₀W₀ from HSE06, in the bulk crystal, on HSE06's scale, with no like correction to the defect's levels": {"known_error": "G₀W₀'s edges aren't shown to be better than the hybrids'. It has no vertex terms or vibrations, its gap of Si is 1.41 eV, or 26% over the 1.12 measured at room temperature, and a start from r²SCAN made seven crystals' gaps 6 to 15% narrower.", "Si₀.₇₅Ge₀.₂₅": {"valence": -0.55, "conduction": 0.62}, "Si": {"valence": -0.81, "conduction": 0.6}}}, "lowest held charges as the Fermi level rises through the gap of Si₀.₇₅Ge₀.₂₅": {"HSE06": ["0"], "HISS": ["0"], "TASK": ["0"], "r²SCAN": ["0"]}, "charge_states": [{"charge": "0", "formation_energy_eV": {"HSE06": 0.04, "HISS": 0.01, "r²SCAN": 0.03}, "in_HSE06": {"net_spin_moment_mu_B": 0, "atoms": [{"atom": "Ge241", "bonds_angstrom": {"Si135": 2.395, "Si160": 2.395, "Si155": 2.396, "Si140": 2.396}, "bond_angles_degrees": [109.1, 109.3, 109.4, 109.5, 109.7, 109.7], "iao_charge": -0.09}], "new_bonds_angstrom": {"Si135–Ge241": 2.39, "Si140–Ge241": 2.4, "Si155–Ge241": 2.4, "Si160–Ge241": 2.39}, "largest_move_of_a_host_atom_angstrom": {"within 5 Å": 0.04, "beyond": 0.01}, "included_correction_for_periodic_images_eV": 0.0, "near_atoms_angstrom": {"Ge241": [0.0, 0.0, 0.0], "Si135": [-1.86, -0.62, -1.38], "Si160": [0.62, -1.85, 1.39], "Si155": [-0.62, 1.85, 1.39], "Si140": [1.86, 0.63, -1.38], "Si149": [1.21, -3.66, 0.01], "Si148": [-1.23, 3.66, 0.01], "Si130": [2.48, -1.21, -2.7], "Si150": [3.66, 1.22, 0.01], "Si170": [2.44, -1.22, 2.74], "Si165": [1.22, 2.44, 2.73], "Si147": [-3.67, -1.21, 0.0], "Si164": [-1.22, -2.44, 2.73], "Si128": [-2.45, 1.22, -2.73], "Si124": [-1.25, -2.45, -2.71], "Si125": [1.22, 2.45, -2.73], "Si168": [-2.44, 1.22, 2.74]}}, "change of HSE06's formation energy in a cell of twice the area, eV": 0.0}], "charges_tried_and_not_held": {"r²SCAN": {"+2": "a hole lay in the stack's own filled states, wholly or in part", "+1": "a hole lay in the stack's own filled states, wholly or in part"}}, "agreement_of_the_functionals": {"formation_energies_of_one_sign": "1 of 1"}, "run_times": ["r²SCAN relaxation in our DFT code, 7 runs (240 atoms): 38 to 224 s each on 16 vCPUs (AMD EPYC).", "search of the defect's forms with the learned potential PET-MAD, 2 runs (240 atoms): 181 to 235 s each on 16 vCPUs (AMD EPYC).", "r²SCAN single point with a search for lower states in our DFT code, 2 runs (240 atoms): 121 to 281 s each on 16 vCPUs (AMD EPYC, Intel Xeon).", "r²SCAN rough single points on the proposed forms in our DFT code (240 atoms): 130 s on 16 vCPUs (AMD EPYC 9755).", "relaxations with a learned potential, and not DFT, 2 runs (240 atoms): 6 to 7 s each on one shared H100.", "HSE06 relaxation in our DFT code, 2 runs (240 to 480 atoms): 15 to 34 s each on one H200.", "HSE06 single point with a search for lower states in our DFT code (240 atoms): 36 s on one H200.", "HSE06 relaxation in our DFT code (240 atoms): 261 s on 16 vCPUs (AMD EPYC).", "HSE06 single point with a search for lower states in our DFT code (240 atoms): 1,121 s on 32 vCPUs (AMD EPYC 9755).", "HISS single point with a search for lower states in our DFT code (240 atoms): 783 s on 32 vCPUs (Intel Xeon).", "HISS single point with a search for lower states in our DFT code (240 atoms): 59 s on one H200.", "TASK single point with a search for lower states in our DFT code, 2 runs (240 atoms): 140 to 155 s each on 16 vCPUs (AMD EPYC).", "HSE06 relaxation in our DFT code (480 atoms): 31 s on one H100."]}